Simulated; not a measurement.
{"formula": "Ba2InTaO6", "space_group": "Fm-3m", "property": "vacancy", "of": {"defect": "Ba vacancy", "charge": 0}, "method": {"name": "r²SCAN supercell, relaxed in a fixed cell", "program": "dft", "known_error": "In 25 pure metals the vacancy's energy was 0.3 eV from the measured one on average and up to 1.1 eV off, and five vacancies other than O's in compounds with a gap were 0.2 to 1.1 eV too low; no alloy or metallic compound was checked, and of magnetic compounds only two oxides, whose O vacancies were 0.3 and 0.9 eV too high."}, "notes": ["It is in a supercell of 60 atoms that repeats every 10.2 Å.", "In the compound the chemical potential of Ba is at most its element's, and wherever it is lower, the vacancy costs less by as much.", "Only the neutral defect was calculated, though in a crystal with a gap a charged one may cost less.", "The values leave out spin–orbit coupling.", "The remaining notes are on the crystal's structure and ground state.", "In a wide-gap oxide of Ti, V, Nb, Ta, Mo or W, the gap in r²SCAN is typically 0 to 15% below the measured edge of absorption, by our tests."], "caution": "Some of these results are doubtful; see the notes after them.", "structure": {"cell": {"a": 8.305}, "sites": [["Ba", "8c", 0.25, 0.25, 0.25], ["In", "4a", 0, 0, 0], ["Ta", "4b", 0.5, 0.5, 0.5], ["O", "24e", 0.2604, 0, 0]], "relaxed_in": "r²SCAN", "starting_structure": "a calculated one from the Materials Project"}, "values": {"formation_energy_with_its_atom_put_in_its_element_eV": 9.77, "the_same_with_no_atom_moved_eV": 10.62, "element_as": "bcc Ba (space group Im-3m)", "change_of_net_moment_muB": 2.0}, "ground_state": {"method": "r²SCAN", "program": "dft", "energy_above_hull_meV_per_atom": 0, "magnetic_order": "none"}, "notes_on_the_results": {"notes": ["Relaxing moves the nearest atoms: 12 O by 0.10 Å outwards.", "The crystal's gap in r²SCAN is 4.80 eV, and the vacancy leaves 2.0 holes in the valence band or near it. Electrons or holes crowd the band of so small a cell, and an estimate of that, 0.05 eV, has been taken off the energy.", "Many real oxides, nitrides and halides trap a hole on one or two anions beside a cation's vacancy, and a functional without exact exchange tends to spread it. So such a vacancy's empty levels may lie much deeper in the gap, and nothing here shows that it is a shallow acceptor.", "A learned potential (PET-OMat) gave DFT its first guess, and found no other low minimum by pushing the atoms around this vacancy. Two further starting structures for DFT had a new bond between two of the vacancy's anions. Those gave no clearly lower form. Also relaxed: the same site from a starting structure with bonded anions, 0.46 eV higher (its largest move is O's 1.43 Å and its shortest new contact is O–O at 1.49 Å); the same site from a starting structure with bonded anions, 0.98 eV higher (its largest move is O's 1.68 Å and its shortest new contact is O–O at 1.51 Å)."]}, "run_times": {"this_property": ["The learned potential PET-OMat, relaxations of a supercell with a vacancy (59 atoms, 1 defect position): 41 s on 16 vCPUs (AMD EPYC).", "r²SCAN relaxation in a fixed cell, 5 runs (8 k-points): from 10 s (60 atoms, 5 steps) to 22 s (59 atoms, 9 steps) on 16 vCPUs, summing to 90 s.", "r²SCAN single point, 10 runs (59 atoms, spin-polarised): from 15 s (8 k-points) to 65 s (3×3×3 k-mesh) on 16 vCPUs, summing to 5.7 min.", "r²SCAN single point, 2 runs (10 atoms): 8 s (48 k-points) and 8 s (162 k-points) on 4 vCPUs (AMD EPYC).", "Together these used 2.1 vCPU-hours.", "Its runs, timed or not, include those on the perfect crystal, but not any shared ones behind its element's energy."]}}